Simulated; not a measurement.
{"series": "A metal's adatom takes a ligand from the terrace and desorbs (the metal and its face: W on W(110); the element that it takes: Cl; the atoms of that element that it already has: 2; its other ligands, which are O atoms: 1)", "what_changes": "the atoms of that element on the cell's terrace", "about": "These values are gathered from the members' own records, and the series may have further members that aren't given here. A pair of members is compared in the methods that have both. The methods disagree on it if two put it in opposite orders, each by more than any stated margin, and it's otherwise too close to tell if one is within that margin. Signs are counted likewise. A percentage is null where the mean size is within the margin. Agreement between methods doesn't show that they're right.", "quantities": [{"quantity": "the barrier to the ligand's uptake, from the lowest earlier minimum, in eV", "methods_and_checks": ["Plane-wave PAW DFT on slabs in the DFT code, with no zero-point terms. A learned potential proposed the structures, r²SCAN+rVV10 converged them, and any other method is a single point on those. This sort of step hasn't been checked against measurements. In a related check of 14 measured bonds of H, O, Cl and I atoms to metals, r²SCAN+rVV10 overbound by a mean 12% (28% in the four with a halogen), where RPBE erred by 5%. RPBE has no dispersion term, so can put a state that dispersion binds, as it does a large adsorbed molecule, far too high. The methods' agreement is therefore also counted without it. Each member's path starts from just one arrangement. So a difference of several tenths of an eV, or as much as a barrier itself, may only reflect the side from which the ligand comes, or a missed path."], "members": [{"member": "1", "note": "Its own record lists a doubt. The barrier counts from before a move of 2.7 Å to the path's start, whose own saddle wasn't located. Its path ends 0.41 eV above the lowest adsorbed product found. ", "r²SCAN+rVV10": 1.14, "rev-vdW-DF2": 1.06, "RPBE": 1.19}, {"member": "4", "note": "Its own record lists a doubt. It counts from a form of the surface 0.11 eV below the prepared one. The barrier counts from before a move of 2.7 Å to the path's start, whose own saddle wasn't located. Its path ends 0.31 eV above the lowest adsorbed product found. ", "r²SCAN+rVV10": 0.78, "rev-vdW-DF2": 0.59, "RPBE": 0.7}, {"member": "6", "note": "Its own record lists a doubt. Its saddle is very loose, or another motion's. The barrier's saddle is that of the approach across the terrace, with the new bond's atoms still 4.0 Å apart. The barrier counts from before a move of 5.5 Å to the path's start, whose own saddle wasn't located. Its path ends 0.28 eV above the lowest adsorbed product found. ", "r²SCAN+rVV10": 0.41, "rev-vdW-DF2": 0.37, "RPBE": 0.34}], "agreement": {"margin": 0.03, "all methods but RPBE": {"on_each_member's_sign": {"agree": 3, "disagree": 0}, "on_each_pair's_order": {"agree": 3, "disagree": 0}}, "all methods": {"on_each_member's_sign": {"agree": 3, "disagree": 0}, "on_each_pair's_order": {"agree": 3, "disagree": 0}}, "rev-vdW-DF2 against r²SCAN+rVV10": {"on_each_member's_sign": {"agree": 3, "disagree": 0}, "on_each_pair's_order": {"agree": 3, "disagree": 0}, "mean_difference": -0.103, "mean_absolute_difference_as_percent_of_the_mean_size": 13.3, "mean_absolute_difference_in_changes_between_members_as_percent_of_their_mean_size": 20.5}, "RPBE against r²SCAN+rVV10": {"on_each_member's_sign": {"agree": 3, "disagree": 0}, "on_each_pair's_order": {"agree": 3, "disagree": 0}, "mean_difference": -0.0333, "mean_absolute_difference_as_percent_of_the_mean_size": 8.6, "mean_absolute_difference_in_changes_between_members_as_percent_of_their_mean_size": 17.8}}}, {"quantity": "the reaction energy of the ligand's uptake, to the lowest adsorbed product found, in eV", "methods_and_checks": ["Plane-wave PAW DFT on slabs in the DFT code, with no zero-point terms. A learned potential proposed the structures, r²SCAN+rVV10 converged them, and any other method is a single point on those. This sort of step hasn't been checked against measurements. In a related check of 14 measured bonds of H, O, Cl and I atoms to metals, r²SCAN+rVV10 overbound by a mean 12% (28% in the four with a halogen), where RPBE erred by 5%. RPBE has no dispersion term, so can put a state that dispersion binds, as it does a large adsorbed molecule, far too high. The methods' agreement is therefore also counted without it."], "members": [{"member": "1", "note": "Its own record lists a doubt.", "r²SCAN+rVV10": 0.57, "rev-vdW-DF2": 0.44, "RPBE": 0.32}, {"member": "4", "note": "Its own record lists a doubt. It counts from a form of the surface 0.11 eV below the prepared one.", "r²SCAN+rVV10": 0.46, "rev-vdW-DF2": 0.29, "RPBE": 0.16}, {"member": "6", "note": "Its own record lists a doubt.", "r²SCAN+rVV10": -0.18, "rev-vdW-DF2": -0.29, "RPBE": -0.35}], "agreement": {"margin": 0.03, "all methods but RPBE": {"on_each_member's_sign": {"agree": 3, "disagree": 0}, "on_each_pair's_order": {"agree": 3, "disagree": 0}}, "all methods": {"on_each_member's_sign": {"agree": 3, "disagree": 0}, "on_each_pair's_order": {"agree": 3, "disagree": 0}}, "rev-vdW-DF2 against r²SCAN+rVV10": {"on_each_member's_sign": {"agree": 3, "disagree": 0}, "on_each_pair's_order": {"agree": 3, "disagree": 0}, "mean_difference": -0.137, "mean_absolute_difference_as_percent_of_the_mean_size": 33.9, "mean_absolute_difference_in_changes_between_members_as_percent_of_their_mean_size": 8.0}, "RPBE against r²SCAN+rVV10": {"on_each_member's_sign": {"agree": 3, "disagree": 0}, "on_each_pair's_order": {"agree": 3, "disagree": 0}, "mean_difference": -0.24, "mean_absolute_difference_as_percent_of_the_mean_size": 59.5, "mean_absolute_difference_in_changes_between_members_as_percent_of_their_mean_size": 17.3}}}, {"quantity": "the desorption energy of the lowest adsorbed product found, in eV", "methods_and_checks": ["Plane-wave PAW DFT on slabs in the DFT code, with no zero-point terms. A learned potential proposed the structures, r²SCAN+rVV10 converged them, and any other method is a single point on those. This sort of step hasn't been checked against measurements. In a related check of 14 measured bonds of H, O, Cl and I atoms to metals, r²SCAN+rVV10 overbound by a mean 12% (28% in the four with a halogen), where RPBE erred by 5%. RPBE has no dispersion term, so can put a state that dispersion binds, as it does a large adsorbed molecule, far too high. The methods' agreement is therefore also counted without it."], "members": [{"member": "1", "note": "Its own record lists a doubt.", "r²SCAN+rVV10": 5.41, "rev-vdW-DF2": 5.03, "RPBE": 3.38}, {"member": "4", "note": "Its own record lists a doubt.", "r²SCAN+rVV10": 5.49, "rev-vdW-DF2": 5.16, "RPBE": 3.38}, {"member": "6", "note": "Its own record lists a doubt.", "r²SCAN+rVV10": 5.33, "rev-vdW-DF2": 4.95, "RPBE": 2.91}], "agreement": {"margin": 0.03, "all methods but RPBE": {"on_each_member's_sign": {"agree": 3, "disagree": 0}, "on_each_pair's_order": {"agree": 3, "disagree": 0}}, "all methods": {"on_each_member's_sign": {"agree": 3, "disagree": 0}, "on_each_pair's_order": {"agree": 2, "disagree": 0, "too_close_to_tell": 1}}, "rev-vdW-DF2 against r²SCAN+rVV10": {"on_each_member's_sign": {"agree": 3, "disagree": 0}, "on_each_pair's_order": {"agree": 3, "disagree": 0}, "mean_difference": -0.363, "mean_absolute_difference_as_percent_of_the_mean_size": 6.7, "mean_absolute_difference_in_changes_between_members_as_percent_of_their_mean_size": 31.2}, "RPBE against r²SCAN+rVV10": {"on_each_member's_sign": {"agree": 3, "disagree": 0}, "on_each_pair's_order": {"agree": 2, "disagree": 0, "too_close_to_tell": 1}, "mean_difference": -2.19, "mean_absolute_difference_as_percent_of_the_mean_size": 40.4, "mean_absolute_difference_in_changes_between_members_as_percent_of_their_mean_size": 243.7}}}, {"quantity": "the reaction energy, to the product in the gas, in eV", "methods_and_checks": ["Plane-wave PAW DFT on slabs in the DFT code, with no zero-point terms. A learned potential proposed the structures, r²SCAN+rVV10 converged them, and any other method is a single point on those. This sort of step hasn't been checked against measurements. In a related check of 14 measured bonds of H, O, Cl and I atoms to metals, r²SCAN+rVV10 overbound by a mean 12% (28% in the four with a halogen), where RPBE erred by 5%. RPBE has no dispersion term, so can put a state that dispersion binds, as it does a large adsorbed molecule, far too high. The methods' agreement is therefore also counted without it."], "members": [{"member": "1", "note": "Its own record lists a doubt.", "r²SCAN+rVV10": 5.98, "rev-vdW-DF2": 5.47, "RPBE": 3.7}, {"member": "4", "note": "Its own record lists a doubt. It counts from a form of the surface 0.11 eV below the prepared one.", "r²SCAN+rVV10": 5.96, "rev-vdW-DF2": 5.45, "RPBE": 3.54}, {"member": "6", "note": "Its own record lists a doubt.", "r²SCAN+rVV10": 5.15, "rev-vdW-DF2": 4.67, "RPBE": 2.56}], "agreement": {"margin": 0.03, "all methods but RPBE": {"on_each_member's_sign": {"agree": 3, "disagree": 0}, "on_each_pair's_order": {"agree": 2, "disagree": 0, "too_close_to_tell": 1}}, "all methods": {"on_each_member's_sign": {"agree": 3, "disagree": 0}, "on_each_pair's_order": {"agree": 2, "disagree": 0, "too_close_to_tell": 1}}, "rev-vdW-DF2 against r²SCAN+rVV10": {"on_each_member's_sign": {"agree": 3, "disagree": 0}, "on_each_pair's_order": {"agree": 2, "disagree": 0, "too_close_to_tell": 1}, "mean_difference": -0.5, "mean_absolute_difference_as_percent_of_the_mean_size": 8.8, "mean_absolute_difference_in_changes_between_members_as_percent_of_their_mean_size": 3.6}, "RPBE against r²SCAN+rVV10": {"on_each_member's_sign": {"agree": 3, "disagree": 0}, "on_each_pair's_order": {"agree": 2, "disagree": 0, "too_close_to_tell": 1}, "mean_difference": -2.43, "mean_absolute_difference_as_percent_of_the_mean_size": 42.7, "mean_absolute_difference_in_changes_between_members_as_percent_of_their_mean_size": 37.3}}}]}